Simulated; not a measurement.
{"material": "amorphous SiO₂/largely crystalline HfO₂ with an oxide layer of 75% Ba and 25% Sr", "family": "dipole layers between amorphous silica and largely crystalline hafnia", "design": {"dopant": "Sr", "codopant": "Ba", "share": 75}, "added_cations_1e14_per_cm2": {"Ba": 5.44, "Sr": 1.81}, "method": "Learned potentials made this structure. NEP89 quenched the two films, and PET-MAD relaxed them, and then, with every mass set to 25 u, melted the middle of the stack at 5000 K, held it at 3200 K for 4.5 ps, cooled it to 1400 K in 9 ps and then to 100 K, and relaxed it. r²SCAN at 500 eV (PAW, Γ point, dipole correction) then relaxed it for up to 12 steps, towards 0.12 eV/Å. Atoms tagged 0 stayed where the potentials put them, and those tagged 2 moved as one body. The undoped stacks' and crystalline oxides' values were calculated beforehand in the DFT code, with the same PAW files. A threshold shift is the vacuum step of a blank, which is the same stack with a layer of HfO₂, less this stack's.", "check_against_measurements": "This method missed its check: for six elements, differences between mean shifts were 0.32 V off, where 0.25 was allowed and predicting no change gives 0.44. That supports a large change's direction, and not its size. The other quantities are unchecked. No measured shift was compared for Ba. Measured with Sr alone, in other stacks: the most negative of five caps of unknown dose (Kirsch et al., Applied Physics Letters, 2008), whose shifts were 0.25 to 0.6 V in size (Sivasubramani et al., VLSI Symposium 2007).", "limits": "There is no silicon channel, gate metal or fixed charge, and the layer was put at the interface by hand. The potentials have no explicit long-range electrostatics. PET-MAD's energies favour large dipoles more than r²SCAN's do, so it probably exaggerates differences between layers. The slab's free faces can set its gap. The melt's height is fixed by an assumed volume for each oxide, which the added thickness mostly repeats.", "note": "This is one small glass. Its step scatters from glass to glass by 0.6 to 1.2 V, depending on the layer, so only the mean of many is a prediction. A state's shares are as the DFT code divides it among the atoms, and another division would give other shares.", "zero_of_the_shifts": "The blank only adds HfO₂ to HfO₂, which should shift nothing, yet its vacuum step lies 0.26 ± 0.05 V from that of the stack with no layer, for an unknown cause. So the zero of these shifts is unsure by about that much, and those from the blank were mostly more negative than the measured ones.", "threshold_shift_of_all_cells_V": {"mean": -1.369, "standard_error": 0.078, "cells": 128, "mean_from_the_stack_with_no_layer": -1.104}, "r2SCAN": {"vacuum_step_hafnia_less_silica_eV": -1.247, "slab_gap_eV": 3.659, "highest_filled_state_shares": {"O": 0.93, "Si": 0.04, "Hf": 0.0, "Ba": 0.03, "Sr": 0.0}, "lowest_empty_state_shares": {"O": 0.42, "Si": 0.0, "Hf": 0.56, "Ba": 0.01, "Sr": 0.0}, "threshold_shift_V": -0.171, "largest_force_left_eV_per_angstrom": 0.081, "dopants": {"Ba": {"effective_coordination_number": 6.43, "oxygen_bond_angstrom": 2.77, "share_of_its_oxygens_on_Si": 0.56, "share_of_its_oxygens_on_Hf": 0.47}, "Sr": {"effective_coordination_number": 5.63, "oxygen_bond_angstrom": 2.548, "share_of_its_oxygens_on_Si": 0.6, "share_of_its_oxygens_on_Hf": 0.5}}, "Si_O_Si_bridges": 43, "oxygens_on_one_Si": 10, "O_O_bonds": 0}, "structure_from_the_learned_potentials": {"cell_angstrom": [10.5, 10.5, 30.0], "elements": "O O O O O O Si O O O O O Si Si O O Si O O Si O O Si Si O O O Si O Si Si O O O O O Si O O O Si O O Si Si Si O Si Si Si Si Si O O Si Si O O O O O Si O O Si O O O O O O O Hf O Hf Hf O Hf Hf Hf O Hf O O O O O O O Hf Hf O Hf Hf O O O O Hf O O O Hf O O O O Hf O O O O O Hf O O O Hf Hf Hf O Hf O O O Hf Hf O O O O O O O O O O Hf Hf O O O Hf O Ba Sr O Ba O O O Ba Ba Ba O Ba O Sr O O", "tags": "1101110100001111010000111111010101100110101000101111100111111001100000012111212122221221212121112122112121121112211121111222212211221222212111221111111111111111", "positions_angstrom": [[0.614, 3.109, 10.443], [8.833, 8.79, 12.796], [5.738, 10.232, 6.544], [0.775, 7.648, 9.731], [4.021, 8.203, 13.865], [7.909, 0.376, 11.39], [6.43, 6.566, 7.772], [4.029, 5.146, 11.39], [1.25, 0.537, 7.657], [0.655, 1.933, 5.537], [3.642, 8.702, 6.982], [6.142, 5.999, 9.294], [4.547, 0.787, 15.326], [6.672, 6.692, 10.733], [10.038, 1.188, 9.278], [5.085, 1.089, 13.789], [0.728, 7.141, 8.173], [2.292, 1.648, 9.696], [9.621, 7.134, 5.626], [8.644, 1.46, 8.511], [10.139, 5.967, 7.931], [3.02, 0.403, 5.864], [5.427, 7.917, 13.236], [10.356, 9.036, 13.393], [10.068, 5.369, 11.072], [8.606, 3.051, 11.829], [3.567, 4.747, 14.132], [3.276, 4.368, 12.617], [0.461, 9.756, 5.431], [7.641, 9.296, 11.814], [0.999, 1.764, 8.694], [5.47, 7.096, 11.753], [2.16, 6.698, 7.521], [2.075, 5.396, 9.881], [6.142, 2.339, 11.787], [4.944, 6.432, 7.058], [1.363, 0.512, 6.041], [7.667, 2.298, 9.53], [10.314, 10.453, 14.146], [7.773, 0.113, 8.285], [3.307, 0.417, 9.83], [8.379, 9.39, 6.115], [6.365, 7.129, 14.326], [7.14, 9.61, 7.172], [4.124, 10.233, 6.922], [3.674, 7.267, 7.693], [3.586, 2.756, 12.427], [10.28, 2.947, 6.522], [3.309, 6.344, 10.489], [0.976, 4.582, 10.78], [1.604, 8.465, 10.847], [7.587, 1.981, 11.11], [1.652, 4.538, 12.359], [0.056, 8.493, 7.578], [9.87, 8.713, 6.125], [4.764, 1.631, 12.293], [0.762, 9.181, 12.024], [2.597, 7.371, 11.519], [6.329, 9.283, 12.778], [0.228, 7.922, 14.475], [9.064, 4.915, 13.508], [9.252, 5.818, 6.574], [8.962, 2.128, 7.06], [7.504, 8.132, 10.65], [8.861, 4.723, 11.948], [9.746, 4.379, 5.93], [3.961, 7.389, 9.288], [6.796, 8.162, 7.835], [7.65, 5.815, 6.98], [4.055, 0.388, 8.415], [0.745, 3.134, 7.837], [2.447, 9.6, 10.098], [5.179, 6.743, 23.038], [7.047, 1.615, 18.653], [5.177, 10.253, 18.073], [8.252, 5.493, 19.194], [5.178, 2.859, 24.512], [6.82, 8.254, 20.285], [3.429, 4.155, 24.142], [1.375, 5.784, 18.638], [1.679, 2.859, 24.514], [6.93, 9.406, 24.139], [10.429, 0.376, 22.753], [6.929, 2.905, 22.557], [8.54, 9.338, 20.526], [5.181, 8.111, 24.51], [5.179, 0.051, 24.564], [10.383, 9.393, 18.805], [3.427, 2.904, 22.557], [10.239, 8.105, 20.343], [3.429, 9.405, 24.139], [8.763, 1.456, 20.829], [6.927, 4.155, 24.142], [10.494, 2.796, 20.375], [5.046, 9.565, 20.232], [1.697, 1.671, 20.929], [3.429, 0.377, 22.75], [5.204, 1.797, 20.942], [8.677, 6.741, 23.04], [10.432, 8.156, 22.553], [0.445, 2.934, 15.554], [7.676, 2.73, 15.722], [10.429, 9.403, 24.141], [8.59, 6.847, 20.906], [3.43, 5.628, 22.752], [6.424, 4.131, 19.307], [7.06, 9.517, 18.412], [1.678, 6.741, 23.037], [5.228, 9.943, 15.994], [10.086, 1.938, 18.628], [6.947, 6.906, 18.838], [8.679, 8.11, 24.51], [8.678, 0.052, 24.569], [7.079, 2.604, 20.429], [2.952, 0.932, 15.35], [5.341, 4.601, 16.543], [10.43, 2.903, 22.56], [9.434, 2.499, 16.675], [8.791, 0.166, 18.91], [3.371, 0.59, 20.464], [10.032, 6.6, 18.83], [5.18, 1.492, 23.039], [3.43, 8.154, 22.555], [1.679, 5.301, 24.565], [5.178, 5.301, 24.566], [6.496, 3.242, 17.266], [1.679, 1.491, 23.041], [8.68, 2.86, 24.514], [8.516, 4.188, 17.627], [3.751, 1.093, 18.629], [8.675, 5.301, 24.568], [6.928, 5.627, 22.752], [1.548, 6.984, 20.709], [6.932, 8.156, 22.554], [1.678, 8.11, 24.508], [6.931, 0.379, 22.751], [1.68, 0.05, 24.567], [3.517, 7.952, 20.076], [10.428, 4.155, 24.143], [2.264, 9.506, 20.324], [5.146, 6.952, 20.932], [8.795, 3.986, 20.481], [8.681, 1.492, 23.042], [10.427, 5.627, 22.754], [4.238, 6.95, 16.169], [2.935, 3.325, 16.197], [5.131, 1.887, 16.417], [6.493, 4.546, 14.075], [4.271, 0.614, 11.137], [3.269, 6.302, 18.894], [3.924, 8.727, 18.123], [4.01, 4.332, 20.405], [0.714, 1.823, 12.732], [7.736, 9.285, 15.366], [9.12, 0.462, 16.846], [1.147, 9.916, 16.454], [1.326, 4.065, 19.542], [0.602, 5.56, 14.563], [1.702, 5.493, 16.749], [7.497, 5.471, 11.44]]}, "structure_after_r2SCAN": {"cell_angstrom": [10.5, 10.5, 30.0], "elements": "O O O O O O Si O O O O O Si Si O O Si O O Si O O Si Si O O O Si O Si Si O O O O O Si O O O Si O O Si Si Si O Si Si Si Si Si O O Si Si O O O O O Si O O Si O O O O O O O Hf O Hf Hf O Hf Hf Hf O Hf O O O O O O O Hf Hf O Hf Hf O O O O Hf O O O Hf O O O O Hf O O O O O Hf O O O Hf Hf Hf O Hf O O O Hf Hf O O O O O O O O O O Hf Hf O O O Hf O Ba Sr O Ba O O O Ba Ba Ba O Ba O Sr O O", "tags": "1101110100001111010000111111010101100110101000101111100111111001100000012111212122221221212121112122112121121112211121111222212211221222212111221111111111111111", "positions_angstrom": [[0.602, 3.089, 10.248], [8.792, 8.909, 12.74], [5.738, 10.232, 6.544], [0.783, 7.653, 9.72], [3.943, 8.384, 13.655], [7.896, 0.486, 11.319], [6.43, 6.566, 7.772], [4.061, 5.142, 11.272], [1.25, 0.537, 7.657], [0.655, 1.933, 5.537], [3.642, 8.702, 6.982], [6.142, 5.999, 9.294], [4.61, 0.949, 15.041], [6.687, 6.764, 10.691], [10.036, 1.134, 9.254], [5.268, 1.252, 13.588], [0.728, 7.141, 8.173], [2.263, 1.561, 9.74], [9.621, 7.134, 5.626], [8.644, 1.46, 8.511], [10.139, 5.967, 7.931], [3.02, 0.403, 5.864], [5.387, 8.088, 13.129], [10.304, 9.136, 13.356], [10.1, 5.366, 10.945], [8.648, 3.134, 11.779], [3.492, 4.814, 13.962], [3.261, 4.364, 12.467], [0.461, 9.756, 5.431], [7.622, 9.405, 11.736], [0.999, 1.764, 8.694], [5.5, 7.116, 11.746], [2.16, 6.698, 7.521], [2.091, 5.374, 9.756], [6.151, 2.523, 11.57], [4.944, 6.432, 7.058], [1.363, 0.512, 6.041], [7.714, 2.39, 9.458], [10.333, 10.592, 14.017], [7.773, 0.113, 8.285], [3.329, 0.374, 9.831], [8.379, 9.39, 6.115], [6.276, 7.347, 14.289], [7.14, 9.61, 7.172], [4.124, 10.233, 6.922], [3.674, 7.267, 7.693], [3.612, 2.777, 12.267], [10.28, 2.947, 6.522], [3.291, 6.32, 10.419], [0.972, 4.554, 10.616], [1.612, 8.43, 10.861], [7.628, 2.094, 11.04], [1.65, 4.472, 12.171], [0.056, 8.493, 7.578], [9.87, 8.713, 6.125], [4.848, 1.734, 12.114], [0.756, 9.151, 12.011], [2.55, 7.271, 11.505], [6.281, 9.408, 12.637], [0.102, 8.062, 14.498], [9.085, 5.09, 13.416], [9.252, 5.818, 6.574], [8.962, 2.128, 7.06], [7.49, 8.216, 10.585], [8.9, 4.798, 11.878], [9.746, 4.379, 5.93], [3.961, 7.389, 9.288], [6.796, 8.162, 7.835], [7.65, 5.815, 6.98], [4.055, 0.388, 8.415], [0.745, 3.134, 7.837], [2.529, 9.539, 10.163], [5.037, 7.27, 22.667], [6.898, 2.033, 18.384], [5.072, 10.758, 17.736], [8.128, 5.939, 18.79], [5.037, 3.386, 24.14], [6.697, 8.715, 19.897], [3.287, 4.682, 23.77], [1.248, 6.233, 18.288], [1.537, 3.387, 24.143], [6.788, 9.934, 23.768], [10.287, 0.904, 22.382], [6.787, 3.433, 22.186], [8.407, 9.82, 20.201], [5.04, 8.639, 24.138], [5.037, 0.579, 24.192], [10.231, 9.84, 18.465], [3.285, 3.432, 22.185], [10.086, 8.558, 19.983], [3.287, 9.933, 23.768], [8.639, 1.959, 20.486], [6.785, 4.683, 23.77], [10.367, 3.293, 20.022], [4.906, 10.089, 19.855], [1.551, 2.18, 20.568], [3.287, 0.905, 22.378], [5.061, 2.319, 20.575], [8.535, 7.269, 22.668], [10.291, 8.683, 22.182], [0.466, 3.098, 15.282], [7.571, 3.137, 15.387], [10.288, 9.93, 23.769], [8.423, 7.327, 20.514], [3.288, 6.155, 22.381], [6.332, 4.601, 18.953], [6.935, 9.97, 18.11], [1.537, 7.269, 22.666], [5.232, 10.102, 15.737], [9.961, 2.402, 18.285], [6.838, 7.379, 18.398], [8.538, 8.638, 24.139], [8.537, 0.58, 24.197], [6.956, 3.103, 20.104], [3.022, 1.154, 14.994], [5.124, 4.785, 16.319], [10.288, 3.43, 22.188], [9.354, 2.855, 16.307], [8.661, 0.645, 18.609], [3.229, 1.13, 20.093], [9.903, 7.054, 18.439], [5.038, 2.02, 22.667], [3.288, 8.682, 22.183], [1.537, 5.828, 24.193], [5.037, 5.829, 24.195], [6.444, 3.569, 16.965], [1.537, 2.019, 22.67], [8.538, 3.388, 24.143], [8.424, 4.605, 17.265], [3.557, 1.632, 18.247], [8.534, 5.829, 24.196], [6.786, 6.155, 22.38], [1.401, 7.502, 20.358], [6.791, 8.684, 22.182], [1.537, 8.637, 24.137], [6.79, 0.907, 22.38], [1.538, 0.578, 24.195], [3.361, 8.499, 19.722], [10.286, 4.683, 23.772], [2.121, 10.045, 19.978], [5.019, 7.473, 20.547], [8.683, 4.485, 20.112], [8.539, 2.02, 22.671], [10.285, 6.155, 22.382], [4.146, 7.257, 16.018], [2.905, 3.473, 16.071], [5.171, 1.992, 16.219], [6.374, 4.831, 13.798], [4.37, 0.627, 11.053], [3.116, 6.825, 18.558], [3.709, 9.27, 17.787], [3.92, 4.867, 20.026], [0.89, 1.766, 12.532], [7.78, 9.189, 15.482], [8.954, 0.878, 16.549], [1.15, 10.352, 16.294], [1.222, 4.563, 19.256], [0.709, 5.736, 14.274], [1.666, 5.727, 16.484], [7.548, 5.556, 11.357]]}, "run_times": ["melt and quench of 2 cells with the learned potential PET-MAD, 64 runs (160 atoms): 3,698 to 8,943 s each on 4 vCPUs (AMD EPYC, Intel Xeon).", "r²SCAN relaxation, 128 runs (160 atoms): 133 to 767 s each on 16 vCPUs (AMD EPYC, Intel Xeon).", "HSE06 single point, 4 runs (160 atoms): 456 to 1,087 s each on 16 vCPUs (AMD EPYC, Intel Xeon)."]}